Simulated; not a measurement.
{"property": "XPS core-level shifts at a defect", "host": "In₀.₅Ga₀.₅As, with In and Ga in alternate (001) planes (the real alloy is mostly random)", "formula": "InGaAs2", "space_group": "P-4m2", "defect": "Cu on a site of Ga", "symbol": "Cu_Ga(-2)", "charge": -2, "series": ["Core-level shifts of the host's atoms around a guest on a site of Ga in In₀.₅Ga₀.₅As, with In and Ga in alternate (001) planes (the real alloy is mostly random)"], "method": "Every value is calculated by DFT, and not measured, in the plane-wave PAW program VASP 6.6.1. The cell has 216 sites, on a lattice from r²SCAN in our DFT code, with one mean-value k-point, a cutoff of 410 eV, a finer grid for the density than usual and the PAW files As_GW, Cu, Ga_GW and In. The Ga that gets a hole has Ga_d_GW instead, whose d shell is in the valence, both with the hole and without, but not in the relaxation or the table of atoms. The In that gets a hole has In_d instead, whose d shell is in the valence, both with the hole and without, but not in the relaxation or the table of atoms. The start is the lowest state of this charge in an earlier search of many sites, shapes and spins, in r²SCAN and HSE06. Its relaxation is in the meta-GGA r²SCAN, as a closed shell. That state's bonds, charges and core levels are used to choose at most three atoms, within 5.5 Å of the defect. On that structure, r²SCAN, the screened hybrid HSE06 and the GGA PBEsol give each one's binding energy as the difference of two total energies (ΔSCF), without and with a whole core hole. Its electron leaves the cell, the valence electrons relax, and the atoms and the other core electrons are held. The hole has no spin, and there is no spin–orbit coupling. Such an energy holds a constant of the PAW file, so only its shift is given, from a reference in the same supercell. Our own code aligns each cell with the perfect one by its far atoms' core levels, and takes out the potential of a charged defect's images, as Kumagai and Oba's point charges (Phys. Rev. B 89, 195205) in the crystal's calculated static permittivity. Bader charges are from critic2, with the smooth valence density summed in the whole density's basins, so they can differ from all-electron ones. The warm-ups start from neutral atoms' density, which in a charged cell draws a harmless warning from VASP's mixer (BRMIX).", "definitions": "A positive shift is to a higher binding energy. It's that between two peaks of one sample, with one Fermi level, in the limit of few defects. A defect that moves the Fermi level also moves all the peaks together, which isn't counted. A charged defect's own potential is counted, with no screening by free carriers or by a nearby defect of the other sign. The initial-state part is from the Kohn–Sham core level in the ground state, and the screening part is the rest, which is negative where the electrons screen the hole better than at the reference. The final state is the one that an SCF with a closed shell reached, and there are no satellites, widths or intensities. Few atoms lie beside a dilute defect, so a shift doesn't show that its peak could be seen. A small v is a vacancy.", "lab_check": "This method missed its lab check, whose mark was a mean miss of 25%. On 36 shifts of a host's atom with one or two known bonds changed, r²SCAN's mean miss was 0.63 eV, or 56% of the measured shifts' mean size (59% in HSE06 and 52% in PBEsol). Of the 34 that were measured at 0.3 eV or more, it gave 33 the right sign and 1 almost no shift, but it gave the smaller shift of Si–H in silicon the wrong sign. All are lines of O, C, Si, Ge or As, so no metal's line was checked, and none was measured at a lone defect in a bulk crystal. They are of the same bond at a surface, at an interface or in a film, where its strain, screening and charge differ. Our shift was too large in 13 of the 14 where our defect was charged (mostly O–H), and too small in 15 of the 22 where it was neutral. On 6 shifts between two forms of a guest, mostly in heavily doped or implanted samples, r²SCAN's mean miss was 2.55 eV (89%), with every sign right. Most of that miss is from two shifts in SiO₂ between forms of opposite charge, which it made about 2.5 times too large.", "known_error": "In our tests in r²SCAN, a cell about twice as large moved 35 shifts at 16 charged defects by a mean 0.02 eV (1.5% of their mean size) and at most 0.08, and 12 shifts at 6 neutral ones by a mean 0.04 eV (6%) and at most 0.15, at a deep defect in silicon. A cutoff of 600 eV with harder PAW files for the light elements moved 20 shifts by a mean 0.01 eV (0.7%). Like atoms' core levels in the perfect cells differ by up to 0.04 eV, and mostly by under 0.01, so a shift of under 0.1 eV means little. Searching 47 defects again, with three times the random moves, found a state that was over 0.1 eV lower at 5 of their 154 stable charges (3%), all in oxides.", "notes": ["Cu's own line isn't given, as this defect is the reference for Cu's other forms in this crystal.", "With one k-point, atoms that should be alike beside a deep defect in silicon can differ in their places and shifts, and the most shifted of them is the one given. This host's narrow gap probably gives it the same error.", "This PAW file for As freezes the shallow 3d shell that holds the hole, which can put its shifts off, above all beside O or F. "], "lines": [{"line": "As 3d", "atom": "As3", "which": "the As whose bonds the defect changes most, or one of several such, which is on or near a site of its own, 2.4 Å from the nearest part of the defect", "neighbours_in_r²SCAN": "1 Cu at 2.39 Å, 1 Ga at 2.44 Å and 2 In at 2.59 Å", "Bader_charge_in_r²SCAN_e": -0.62, "against": "the line of As in the perfect crystal", "shift_eV": {"r²SCAN": -0.81, "HSE06": -0.85, "PBEsol": -0.73}, "agreement_between_methods": "The three methods agree on the sign. They span 0.12 eV, or 15% of their mean size.", "parts_in_r²SCAN_eV": {"initial_state": -0.8, "screening": -0.01}, "alignment_and_images_included_in_r²SCAN_eV": -0.32, "reference_sites_in_r²SCAN": [{"neighbours": "2 Ga at 2.48 Å and 2 In at 2.63 Å", "Bader_charge_e": -0.69}]}, {"line": "Ga 2p", "atom": "Ga16", "which": "of the Ga at and around the defect, the one with the largest initial-state shift, which is on or near a site of its own, 4.1 Å from the nearest part of the defect", "neighbours_in_r²SCAN": "4 As at 2.43 to 2.50 Å", "Bader_charge_in_r²SCAN_e": 0.66, "against": "the line of Ga in the perfect crystal", "shift_eV": {"r²SCAN": -0.53, "HSE06": -0.55, "PBEsol": -0.49}, "agreement_between_methods": "The three methods agree on the sign. They span 0.06 eV, or 11% of their mean size.", "parts_in_r²SCAN_eV": {"initial_state": -0.51, "screening": -0.02}, "alignment_and_images_included_in_r²SCAN_eV": -0.31, "reference_sites_in_r²SCAN": [{"neighbours": "4 As at 2.48 Å", "Bader_charge_e": 0.68}]}, {"line": "In 3d", "atom": "In15", "which": "of the In at and around the defect, the one with the largest initial-state shift, which is on or near a site of its own, 4.1 Å from the nearest part of the defect", "neighbours_in_r²SCAN": "4 As at 2.59 to 2.65 Å", "Bader_charge_in_r²SCAN_e": 0.69, "against": "the line of In in the perfect crystal", "shift_eV": {"r²SCAN": -0.51, "HSE06": -0.53, "PBEsol": -0.48}, "agreement_between_methods": "The three methods agree on the sign. They span 0.05 eV, or 10% of their mean size.", "parts_in_r²SCAN_eV": {"initial_state": -0.5, "screening": -0.01}, "alignment_and_images_included_in_r²SCAN_eV": -0.31, "reference_sites_in_r²SCAN": [{"neighbours": "4 As at 2.63 Å", "Bader_charge_e": 0.71}]}], "structure_in_r²SCAN": {"shape": "One Cu lies on a 4-fold site of Ga, with 4 As at 2.39 Å.", "largest_force_eV_per_Å": 0.03, "triplet_above_the_closed_shell_at_this_structure_and_k_point_eV": 1.0, "nearest_and_most_shifted_atoms": {"columns": "atom, x, y and z (Å from the defect's middle), Bader charge (e), and initial-state shift (eV; As 3d, Ga 2p and In 3d) from its own site in the perfect crystal, or for one of the defect's own atoms from its reference. The initial-state shifts of Ga and In are rough here, with the d shell frozen, which has moved them by up to 0.6 eV, or more than their size", "rows": ["Cu1 0.000 0.000 0.000 +0.22 –", "As2 0.002 2.011 1.284 -0.61 -0.78", "As3 0.001 -2.007 1.291 -0.62 -0.80", "As4 -2.018 0.014 -1.275 -0.62 -0.80", "As5 2.020 0.014 -1.274 -0.62 -0.80", "In6 -2.092 -1.999 -2.911 +0.69 -0.50", "In7 2.096 -1.999 -2.912 +0.69 -0.50", "Ga8 0.001 -4.116 0.071 +0.66 -0.54", "In9 -2.011 -2.086 2.925 +0.69 -0.50", "In10 2.014 -2.088 2.924 +0.69 -0.50", "In11 -2.010 2.099 2.921 +0.69 -0.50", "In12 -2.094 2.020 -2.916 +0.69 -0.50", "In13 2.013 2.098 2.920 +0.69 -0.50", "Ga14 0.001 4.121 0.065 +0.66 -0.53", "In15 2.099 2.020 -2.916 +0.69 -0.50", "Ga16 -4.125 0.004 -0.059 +0.66 -0.54", "Ga17 4.128 0.003 -0.060 +0.66 -0.54"]}, "primitive_cell_Å": ["4.1530 0.0000 0.0000", "0.0000 4.1530 0.0000", "0.0000 0.0000 5.9224"], "supercell_matrix": [[3, -3, 0], [3, 3, 0], [0, 0, 3]], "nearest_image_Å": 17.6}, "run_times": ["r²SCAN relaxation in VASP, with core levels and a triplet's single point (216 atoms): 2,880 s on 16 vCPUs (AMD EPYC).", "r²SCAN relaxation of the perfect cell in VASP, with core levels (216 atoms): 1,506 s on 16 vCPUs (AMD EPYC).", "r²SCAN single point in VASP, and its Bader charges in critic2, 2 runs (216 atoms): 931 to 1,095 s each on 16 vCPUs (AMD EPYC, Intel Xeon).", "r²SCAN single points without a core hole and with each, in VASP, from a semilocal warm-up, 6 runs (216 atoms): 770 to 4,329 s each on 16 vCPUs (AMD EPYC).", "HSE06 single point without a core hole, in VASP, from a semilocal warm-up, 6 runs (216 atoms): 2,165 to 3,449 s each on 16 vCPUs (AMD EPYC).", "HSE06 single point with a core hole, in VASP, from a semilocal warm-up, 6 runs (216 atoms): 2,270 to 3,614 s each on 16 vCPUs (AMD EPYC).", "PBEsol single points without a core hole and with each, in VASP, from a semilocal warm-up, 6 runs (216 atoms): 593 to 1,661 s each on 16 vCPUs (AMD EPYC).", "PBEsol single point without a core hole, in VASP, from a semilocal warm-up (216 atoms): 262 s on 16 vCPUs (AMD EPYC)."]}